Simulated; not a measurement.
{"material": "amorphous Ta₄₈Bi₂₉Ge₁₂La₁₁ oxide", "family": "optical oxide films and glasses", "design": {"base": "Ta", "second": "Bi", "second_percent": 29, "third": "Ge", "third_percent": 12, "fourth": "La", "fourth_percent": 11}, "nominal_atomic_percent": {"Bi": 9.54, "Ge": 3.95, "La": 3.62, "O": 67.11, "Ta": 15.79}, "method": "One cell of this glass, which learned potentials quenched from the melt and DFT then relaxed. One cell's values scatter about the glass's. Springs kept the hot anions from pairing. So fast a quench leaves more disorder than a real glass has, and the composition may really crystallise or unmix. VASP then calculated the cells in r²SCAN+rVV10 at one k-point, without spin. A cell counts as relaxed if no force is over 0.15 eV/Å. A learned potential proposes how the ions follow a strain or a field, and directions in which it slides are pinned. That can leave one cell's modulus a fifth too high. The moduli are Voigt's averages, an upper bound. Neighbours are counted within 1.32 times the cation's usual distance to its three nearest anions, and their means are over the cations. The mean bond length averages each kind of bond's median. The formation energy is from the elements' crystals and molecules, whose runs had their own cutoff and k-meshes, with no correction. ε∞ and the Born charges are plain r²SCAN's. ε∞ and the Born charges are from our DFT code, by perturbation theory on a 3×3×3 mesh, and the ions' part of κ from its r²SCAN+rVV10 forces at one k-point. For the charges and the ions' part, our DFT code first relaxed each cell's atoms and volume again, in r²SCAN+rVV10. ε∞, the other values and any relaxed structure shown are of the cells as VASP had relaxed them. The spectrum is VASP's r²SCAN+U, with a U of 3 eV on La's 4f shell, in Dudarev's form. It is of independent electrons on a 2×2×2 mesh, with the empty bands raised by HSE06's shift from r²SCAN+U's levels. Tauc's line is fitted where α is 30,000 to 200,000 per cm, and no gap is given where it ends well below the cells' lowest transitions. The index is at 633 nm, from our DFT code's ε∞, with that spectrum's dispersion.", "check_against_measurements": {"summary": "Against measurements on dense films and bulk glasses of oxides and oxynitrides, this method's mean error, and its root-mean-square error in a change, were: density 1% low and 5% (45 cases); Young's modulus 18% low and 21% (29 cases); index 1% high and 3% (34 cases); dielectric constant κ 3% low and 37% (76 cases); Tauc gap 13% low and 23% (31 cases, and 1 with no value). Over amorphous materials of all sorts, they were 1% high and 2% for 50 bond lengths, and 1% high and 13% for 53 coordination numbers. No formation energy or thermal conductivity was compared. Those cases had ε∞, the Born charges and the forces from VASP, so the index and κ with our DFT code's haven't been compared with measurements. Those cases had no U on La, so the Tauc gap and the index with it haven't been compared with measurements.", "properties": {"density": {"bar": "met", "least_change_taken_as_resolved": "12%"}, "Young's modulus": {"bar": "missed, with an error in a change of 21% (23% among films), against a bar of 11% and 64% for predicting no change", "least_change_taken_as_resolved": "26%"}, "refractive index": {"bar": "missed, with an error in a change of 4.1% among films, against a bar of 3.5% and 19% for predicting no change", "least_change_taken_as_resolved": "7%"}, "dielectric constant κ": {"bar": "missed, with an error in a change of 37% (45% among films), against a bar of 15% and 90% for predicting no change", "least_change_taken_as_resolved": "57%"}, "Tauc gap": {"bar": "missed, with an error in a change of 23%, against a bar of 9% and 39% for predicting no change", "least_change_taken_as_resolved": "26%"}, "mean bond length": {"bar": "missed, with an error in a change of 2.7% among films, against a bar of 2% and 22% for predicting no change", "least_change_taken_as_resolved": "4%"}, "mean coordination number": {"bar": "missed, with an error in a change of 13% (15% among films), against a bar of 10% and 69% for predicting no change", "least_change_taken_as_resolved": "17%"}}}, "atoms_in_the_cell": {"Bi": 10, "Ge": 4, "La": 4, "O": 69, "Ta": 16}, "density_g_per_cm3": 7.448, "youngs_modulus_gpa": 71.247, "mean_coordination": 5.706, "mean_bond_length_angstrom": 2.14, "formation_energy_ev_per_atom": -2.584, "static_dielectric_constant": 22.583, "refractive_index": 2.135, "tauc_gap_ev": 4.521, "bulk_modulus_gpa": 61.264, "shear_modulus_gpa": 27.273, "electronic_dielectric_constant": 4.361, "hse06_gap_between_levels_at_gamma_ev": 4.533, "failures": [], "structure_from_the_learned_potential": {"cubic_cell_side_angstrom": 11.651, "positions_angstrom": {"Bi": [[4.524, 1.846, 0.484], [4.645, 4.309, 4.049], [4.967, 9.95, 1.418], [0.642, 8.388, 6.366], [9.734, 1.978, 9.562], [8.952, 7.47, 0.228], [5.755, 8.179, 9.324], [0.772, 0.566, 4.428], [3.777, 10.398, 7.017], [10.625, 5.59, 8.577]], "Ge": [[7.332, 2.685, 5.61], [4.424, 6.475, 6.367], [10.881, 1.329, 1.38], [1.57, 3.207, 9.834]], "La": [[10.707, 6.163, 3.764], [4.582, 4.342, 9.571], [7.769, 3.673, 1.495], [0.214, 9.928, 1.137]], "O": [[8.377, 10.217, 5.183], [4.314, 11.266, 5.055], [7.794, 1.789, 8.579], [4.801, 9.127, 11.107], [1.531, 6.888, 3.499], [9.019, 2.712, 5.799], [9.74, 5.065, 1.776], [5.532, 2.159, 10.084], [4.01, 2.39, 5.12], [0.373, 4.402, 10.294], [6.659, 2.637, 3.967], [9.206, 1.613, 1.947], [0.473, 0.459, 2.321], [11.395, 1.251, 6.894], [11.583, 2.895, 1.024], [5.256, 6.462, 10.472], [4.977, 8.77, 3.885], [3.381, 7.784, 5.966], [8.3, 8.301, 10.036], [10.514, 8.14, 5.183], [10.992, 4.922, 5.788], [10.533, 9.064, 11.083], [10.879, 11.045, 9.053], [11.156, 2.238, 4.334], [1.301, 3.222, 5.988], [0.884, 10.37, 6.993], [3.953, 6.48, 3.401], [3.764, 11.407, 11.649], [8.37, 10.267, 8.259], [10.193, 6.064, 10.791], [3.693, 4.908, 5.985], [2.428, 3.878, 8.403], [6.73, 1.612, 1.077], [6.664, 4.145, 6.326], [1.771, 9.264, 11.193], [10.591, 8.322, 2.551], [2.823, 4.061, 2.811], [8.603, 5.488, 7.987], [5.316, 6.319, 7.854], [1.752, 9.322, 4.743], [4.327, 1.176, 2.701], [5.16, 11.472, 8.412], [2.461, 1.144, 7.181], [2.831, 9.096, 2.201], [5.909, 6.53, 5.284], [5.88, 7.827, 1.566], [10.489, 3.443, 8.112], [7.447, 5.872, 0.181], [2.918, 3.241, 10.918], [7.042, 10.572, 0.709], [9.406, 3.442, 11.183], [4.766, 2.837, 7.731], [3.735, 8.9, 8.854], [6.688, 11.588, 3.379], [3.573, 6.134, 0.803], [5.465, 4.16, 0.489], [10.749, 0.198, 0.091], [6.421, 1.285, 6.219], [9.215, 10.582, 2.375], [7.86, 7.773, 6.822], [8.584, 5.7, 4.968], [7.916, 8.12, 3.587], [0.677, 5.516, 1.326], [10.97, 10.696, 4.375], [2.289, 11.192, 9.154], [10.662, 8.238, 8.251], [6.371, 5.6, 2.627], [0.71, 1.739, 9.491], [5.758, 9.524, 6.739]], "Ta": [[9.824, 9.394, 9.367], [3.159, 10.05, 10.37], [5.233, 0.962, 4.269], [7.588, 9.574, 6.712], [10.887, 4.539, 0.323], [5.957, 1.482, 8.363], [7.603, 5.842, 6.447], [7.771, 0.139, 1.878], [2.374, 5.715, 2.156], [5.608, 6.044, 0.656], [9.699, 9.45, 3.872], [0.712, 0.205, 8.156], [10.912, 3.068, 6.044], [6.236, 7.394, 3.461], [3.015, 8.264, 3.842], [2.944, 2.868, 6.706]]}}, "structure_relaxed_by_dft": {"cubic_cell_side_angstrom": 11.563, "positions_angstrom": {"Bi": [[4.407, 1.878, 0.477], [4.725, 4.249, 4.077], [5.026, 9.957, 1.383], [0.614, 8.257, 6.399], [9.615, 1.926, 9.695], [8.842, 7.619, 0.369], [5.798, 8.155, 9.243], [0.782, 0.621, 4.218], [3.735, 10.234, 6.937], [10.636, 5.414, 8.246]], "Ge": [[7.312, 2.593, 5.567], [4.444, 6.424, 6.341], [10.536, 1.469, 1.438], [1.503, 3.214, 9.768]], "La": [[10.654, 6.08, 3.763], [4.549, 4.288, 9.454], [7.677, 3.688, 1.556], [0.398, 9.609, 1.32]], "O": [[8.323, 10.192, 5.132], [4.438, 11.105, 5.033], [7.732, 1.7, 8.626], [4.79, 9.039, 11.013], [1.535, 6.83, 3.537], [9.011, 2.673, 5.698], [9.649, 5.004, 1.888], [5.392, 2.093, 10.005], [4.041, 2.308, 5.047], [0.293, 4.422, 10.175], [6.593, 2.574, 3.923], [9.046, 1.784, 2.354], [0.234, 0.375, 2.053], [11.407, 1.185, 6.621], [11.43, 2.821, 0.82], [5.178, 6.406, 10.329], [4.941, 8.722, 3.856], [3.38, 7.731, 5.973], [8.252, 8.322, 9.994], [10.429, 8.084, 5.176], [10.969, 4.956, 5.969], [10.439, 9.244, 11.124], [10.718, 11.146, 9.008], [11.128, 2.34, 4.149], [1.345, 3.21, 5.808], [0.802, 10.235, 7.016], [3.94, 6.44, 3.416], [3.737, 11.313, 11.531], [8.3, 10.227, 8.201], [10.225, 6.273, 10.988], [3.676, 4.859, 6.014], [2.376, 3.811, 8.306], [6.67, 1.609, 0.963], [6.606, 4.062, 6.236], [1.766, 9.097, 11.107], [10.53, 8.171, 2.554], [2.965, 3.964, 2.739], [8.537, 5.326, 7.958], [5.477, 6.241, 7.747], [1.767, 9.286, 4.795], [4.245, 1.011, 2.642], [5.122, 11.275, 8.398], [2.435, 1.114, 7.112], [2.745, 9.086, 2.219], [5.89, 6.461, 5.222], [5.855, 7.796, 1.544], [10.536, 3.297, 7.974], [7.404, 5.939, 0.192], [2.854, 3.291, 10.856], [7.008, 10.464, 0.497], [9.211, 3.598, 11.145], [4.754, 2.757, 7.64], [3.708, 8.762, 8.761], [6.719, 11.504, 3.133], [3.518, 6.166, 0.806], [5.405, 4.151, 0.417], [9.517, 0.602, 0.197], [6.454, 1.175, 6.197], [9.124, 10.404, 2.303], [7.913, 7.698, 6.769], [8.553, 5.602, 4.963], [7.887, 8.049, 3.577], [0.68, 5.385, 1.442], [10.937, 10.614, 4.269], [2.258, 11.064, 9.069], [10.665, 8.288, 8.258], [6.29, 5.538, 2.604], [0.698, 1.7, 9.451], [5.726, 9.317, 6.733]], "Ta": [[9.766, 9.425, 9.359], [3.143, 9.915, 10.278], [5.303, 0.855, 4.123], [7.554, 9.494, 6.662], [10.726, 4.647, 0.324], [5.913, 1.383, 8.316], [7.545, 5.771, 6.438], [7.858, 0.175, 1.555], [2.41, 5.632, 2.185], [5.555, 6.036, 0.599], [9.597, 9.393, 3.85], [0.733, 0.232, 8.06], [10.899, 3.005, 5.967], [6.192, 7.341, 3.426], [2.994, 8.225, 3.85], [2.969, 2.827, 6.6]]}}, "run_times": ["r²SCAN response to a field in our DFT code, 8 runs (98 to 103 atoms): 41 to 62 s each on one H100.", "r²SCAN+rVV10 relaxation in our DFT code, 4 runs (98 to 103 atoms): 73 to 113 s each on 8 vCPUs (AMD EPYC).", "r²SCAN+rVV10 force constants in our DFT code, along moves proposed by the learned potential PET-MAD-S 1.6, 4 runs (98 to 103 atoms): 175 to 549 s each on 8 vCPUs (AMD EPYC, Intel Xeon)."]}